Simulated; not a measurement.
{"formula": "Ca7Sn3N2", "space_group": "Cmmm", "property": "Bader charges", "method": {"name": "r²SCAN, with Bader's analysis of the density", "program": "our DFT code", "known_error": "In our tests on over 100 crystals, our DFT code's and VASP's mean charges of an element differed by 0.01 e in the median, and by about 0.3 e at most, in perchlorates, where our DFT code's match a calculation with all the electrons."}, "notes": ["Sites are numbered by element in the order of the structure's list, and are given only where an element's atoms differ by 0.05 e or more.", "A Bader charge is not an oxidation state: in a salt it's usually smaller, and in an alloy it also counts how the atoms share the space.", "Our own script averages the atoms' charges, and gives any maximum of the density on a bond between two like atoms of a non-metal or metalloid to those atoms.", "Electrons between the atoms, as in an electride, count as an atom's unless the density has a maximum there.", "The values leave out spin–orbit coupling."], "values": {"mean_charges_e": {"Ca": 1.35, "Sn": -1.78, "N": -2.05}, "charges_of_unlike_sites_e": {"Sn1": -2.52, "Sn2": -1.42}, "mean_basin_volumes_Å3": {"Ca": 14.8, "Sn": 48.0, "N": 20.5}}, "structure": {"cell": {"a": 4.848, "b": 24.102, "c": 4.939}, "sites": [["Ca", "2a", 0, 0, 0], ["Ca", "4i", 0, 0.1976, 0], ["Ca", "4i", 0, 0.4026, 0], ["Ca", "4j", 0, 0.0945, 0.5], ["Sn", "2c", 0.5, 0, 0.5], ["Sn", "4j", 0, 0.2911, 0.5], ["N", "4i", 0, 0.1035, 0]], "relaxed_in": "r²SCAN", "starting_structure": "a calculated one from the Alexandria database"}, "ground_state": {"method": "r²SCAN", "program": "our DFT code", "energy_above_hull_meV_per_atom": 0, "magnetic_order": "none"}, "run_times": {"this_property": ["Our DFT code, r²SCAN single point with Bader charges (12 atoms, 280 k-points): 41 s on 4 vCPUs (AMD EPYC)."]}}